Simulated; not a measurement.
{"formula": "La3Rh4Zn4", "space_group": "Immm", "property": "relaxed structure and formation energy", "method": {"name": "r²SCAN", "program": "dft", "known_error": "On alloys and other crystals with few anions or none in our tests, it missed measured formation enthalpies by 0.05 eV per atom and volumes by 1.5% on average. Its competing phases and elements may have used any of our builds. Put on one zero, their energies agreed within 0.13 meV per atom in nine of ten, but about one magnetic run in fifty ended in another state."}, "notes": ["A learned potential took the relaxation's first steps, and DFT finished it. No distortion of lower symmetry was looked for, except any that an order of spins or orbitals brings, so the crystal may be unstable against one.", "The hull is built from a list of measured and predicted phases of these elements, in the same method. Most of those were relaxed by a learned potential and then loosely by DFT, which in a few left the potential's cell as it was.", "In our tests the cohesive energies of 22 transition metals missed by 0.4 eV per atom on average, and a compound carries its elements' errors in proportion.", "The states at the Fermi level are averaged over about 0.1 eV.", "A label such as La1 counts that element's sites, in the structure's order.", "The formation energy is relative to double hcp La, fcc Rh and hcp Zn.", "Our list of phases has no other structure of this formula, so none was compared."], "structure": {"cell": {"a": 4.137, "b": 7.302, "c": 14.204}, "sites": [["La", "2a", 0, 0, 0], ["La", "4j", 0.5, 0, 0.3749], ["Rh", "4h", 0, 0.1935, 0.5], ["Rh", "4i", 0, 0, 0.2234], ["Zn", "8l", 0, 0.3145, 0.3272]], "relaxed_in": "r²SCAN", "before_relaxation": {"source": "a calculated one from the Alexandria database", "space_group": "Immm", "cell": {"a": 4.183, "b": 7.328, "c": 14.301}, "sites": [["La", "2a", 0, 0, 0], ["La", "4j", 0.5, 0, 0.3758], ["Rh", "4h", 0, 0.1949, 0.5], ["Rh", "4i", 0, 0, 0.2241], ["Zn", "8l", 0, 0.3139, 0.3272]]}}, "values": {"formation_energy_eV_per_atom": -0.634, "energy_above_hull_meV_per_atom": 61, "cohesive_energy_eV_per_atom": 4.22, "band_gap_eV": 0.0, "states_at_fermi_level_per_eV_per_atom": 0.46, "unenhanced_sommerfeld_coefficient_mJ_per_K2_per_mol_of_atoms": 1.09, "density_g_per_cm3": 8.43, "volume_Å3_per_atom": 19.51, "magnetic_order": "none", "dimensions_of_bonding": 3, "is_polar": false, "nearest_neighbours_Å": {"Rh–Zn": 2.58, "La–Rh": 2.98}, "neighbours": {"La1": "6 Rh (4 at 3.05 and 2 at 3.17 Å) and 8 Zn at 3.48 Å", "La2": "6 Rh (2 at 2.98 and 4 at 3.07 Å), 6 Zn (4 at 3.16 and 2 at 3.17 Å) and 1 La at 3.55 Å", "Rh1": "2 Zn at 2.61 Å, 1 Rh at 2.83 Å and 6 La (2 at 3.05 and 4 at 3.07 Å)", "Rh2": "6 Zn (4 at 2.58 and 2 at 2.73 Å) and 3 La (2 at 2.98 and 1 at 3.17 Å)", "Zn": "4 Rh (2 at 2.58, 1 at 2.61 and 1 at 2.73 Å), 3 Zn (1 at 2.71 and 2 at 3.16 Å) and 5 La (2 at 3.16, 1 at 3.17 and 2 at 3.48 Å)"}, "lowest_mixture_of_other_formulas": [{"formula": "LaRh2Zn3", "space_group": "P6/mmm", "share_of_atoms": 0.545, "formation_energy_eV_per_atom": -0.65, "structure_is_from": "our own calculations"}, {"formula": "LaRhZn", "space_group": "Pnma", "share_of_atoms": 0.273, "formation_energy_eV_per_atom": -0.704, "structure_is_from": "the Materials Project"}, {"formula": "LaRh", "space_group": "P6_3/mmc", "share_of_atoms": 0.182, "formation_energy_eV_per_atom": -0.812, "structure_is_from": "Alexandria"}], "energy_above_that_mixture_meV_per_atom": 61}, "notes_on_the_results": {"notes": ["The relaxed crystal is itself among the listed phases, one from Alexandria.", "No lower state came from starting with parallel or opposed spins."]}, "run_times": {"relaxation_and_ground_state": ["The learned potential PET-MAD, first guess at the structure, which DFT may not use (11 atoms): 12 s on 4 vCPUs (Intel Xeon).", "r²SCAN single point, 8 runs (11 atoms): from 10 s (160 k-points, light settings) to 29 s (432 k-points) on 4 vCPUs (AMD EPYC), summing to 2.5 min.", "r²SCAN single point, 4 runs (spin-polarised, light settings): from 10 s (22 atoms, 80 k-points) to 19 s (22 atoms, 96 k-points) on 16 vCPUs (AMD EPYC), summing to 59 s.", "r²SCAN relaxation (11 atoms, 192 k-points, 6 steps): 17 s on 16 vCPUs (AMD EPYC).", "r²SCAN single point with band energies (11 atoms, 240 k-points, bands at 171 k-points): 18 s on 16 vCPUs (AMD EPYC).", "Together these used 36 vCPU-minutes."]}}